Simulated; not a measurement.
{"property": "adsorption energy", "adsorbate": "NMe3", "adsorbate_name": "trimethylamine", "adsorbate_formula": "C3H9N", "surface": "dried amorphous SiO₂, with strained, exposed Si and 1.4 free OH per nm²", "series": ["Adsorption of ammonia and the methylamines on dried amorphous SiO₂, with strained, exposed Si and 1.4 free OH per nm², changing the number of methyl groups", "Adsorption of NMe3 on amorphous SiO₂, changing how the surface is ended"], "definition": "The energy of the slab with one adsorbate, less those of the relaxed clean slab and the free adsorbate, so that a negative one means binding. It has no zero-point, thermal or spin–orbit term.", "method": "Plane-wave PAW DFT, with a dipole correction and Gaussian smearing of 0.01 eV, extrapolated to none. r²SCAN+rVV10 relaxed the slabs at a cutoff of 570 eV with the Γ point. rev-vdW-DF2, RPBE-D3, HSE06-D3 and ωB97M-V are self-consistent single points on those structures, at 510 eV (570 for ωB97M-V). D3 is the dftd3 library's, with zero damping for RPBE and Becke–Johnson damping for HSE06. The free adsorbate is in a box, at Γ, relaxed from a conformer that the learned potential OrbMol chose. The DFT code's cutoffs are the middle of a smooth edge, and its single points have its search for lower electronic states. The slab's runs have no spin, and that with the adsorbate was tested for a magnetic state.", "slab": "The slab was cut from a glass that the learned potential PET-MAD-S 1.6 quenched from the melt, and that r²SCAN+rVV10 relaxed to zero stress. Its lower part is held, and the cut bonds there are capped with H or OH. That potential chose which silanols to condense, and annealed the top, and r²SCAN+rVV10 then chose among several forms. Its cell has 58 O, 29 Si and 8 H, and one adsorbate on one side, which is 0.69 per nm².", "search": "The learned potential PET-MAD with D3 and another learned potential proposed poses from 240 starts and 48 further moves. DFT took a few steps in 10 trials, and went on to relax 4. The search was for the whole molecule, and didn't look for its reactions, whose products may lie much lower. Starts were put in contact, so a barrier may lie between the gas and a structure here.", "known_errors": "Against 14 measured energies of small molecules on hydroxylated silica, r²SCAN+rVV10 failed our check. It missed them by 0.51 eV on average (95% of their mean), mostly binding too strongly, and changes between like cases by 0.30 eV (326%). The other methods' errors in the energies were 83% in rev-vdW-DF2, 78% in RPBE-D3, 101% in HSE06-D3 and 93% in ωB97M-V. All but one of those cases set a powder against the best site of a small patch of glass, which has deep hollows and strained Si. They leave out additions across a Si–O bond, by a rule made after the first results. On quartz, the one crystal, r²SCAN+rVV10's error was 5%. In 76 adsorptions of molecules on silicon and, less often, its oxide and nitride, mostly weak ones, the mean differences from our values corrected to CCSD(T) were 8% (0.05 eV) for r²SCAN+rVV10, 10% for rev-vdW-DF2, 12% for ωB97M-V, 15% for RPBE-D3 and 17% for HSE06-D3. In 70 random cases, two searches that were at least as thorough as this one differed by over 0.05 eV in five (by up to 1.2 eV, or about 50%), and in a sixth only one of them found a minimum with the molecule whole. So a lower structure is missed in a few per cent or more. In 25 cases, 1.3 to 2 times the area moved the energy by 0.02 eV on average (1%), and 0.19 at most. In 27 cases on nine crystalline faces, a slab half as thick again moved it by 0.01 eV on average (1%) and 0.08 at most, but on rutile TiO₂(110) the thickness moved it by up to 0.3 eV (12%). ", "notes": ["This is one patch of 1.5 nm² of one glass, whose sites differ from each other and from other patches'. It has strained small rings, and hollows about 5 Å deep. Its two silanols are a vicinal pair, with no hydrogen bond. One top Si is strongly flattened, and may be unusually reactive.", "The energies here count from a higher, metastable form."], "in_r²SCAN+rVV10": {"geometry": {"about": "A bond here is a distance within 0.4 Å of the sum of two covalent radii, or 0.3 Å with H.", "binding": "Its N is bonded to 1 Si of the surface.", "bonds_to_the_surface": {"adsorbate N (which had bonds to 3 C) to surface Si (which had bonds to 4 O)": {"ang": [1.95], "bond_index_ICOBI": [0.5]}}, "height_of_its_lowest_C_over_the_outermost_O_ang": 0.45, "its_most_changed_bonds_free_and_adsorbed_ang": {"C–N": [[1.449, 1.496], [1.449, 1.491], [1.45, 1.491]], "C–H": [[1.106, 1.091], [1.106, 1.091], [1.106, 1.091], [1.091, 1.083]]}, "angles_free_and_adsorbed_deg": {"at its bonded N": [[110.8, 110.8, 110.8], [106.9, 108.1, 109.2]]}, "largest_move_in_the_slab_but_for_H_ang": {"O": 0.48}, "shortest_distance_to_its_periodic_images_ang": 8.38}, "parts_of_the_energy_eV": {"straining_the_slab": 1.2, "straining_the_adsorbate": 0.13, "joining_the_two_in_those_shapes": -3.16}, "rVV10's_term_within_the_whole_eV": -0.32, "bader_charges_e": {"net_on_the_adsorbate's_atoms": 0.08, "at_its_closest_bonds_before_and_after": {"adsorbate N (which had bonds to 3 C)": [-1.03, -1.23], "surface Si (which had bonds to 4 O)": [3.31, 3.31]}}, "dipole_of_the_free_adsorbate_debye": 0.49, "shift_of_the_vacuum_level_on_adsorption_eV": -1.12, "other_relaxed_structures": [{"binding": "Its N is bonded to 1 Si of the surface.", "closest_bonds": ["adsorbate N (which had bonds to 3 C) to surface Si (which had bonds to 4 O), 1.95 Å"], "energy_from_the_same_zero_eV": -1.79}], "structure": {"about": "In Å, from the slab's nearest atom, with z along the outward normal.", "cell_ang": [[12.048, 0.0, 0.0], [-0.184, 12.041, 0.0], [0.0, 0.0, 31.0]], "adsorbate": ["C 2.14 0.32 1.77", "N 0.74 -0.20 1.79", "C 0.76 -1.63 2.21", "C -0.02 0.55 2.83", "H 2.72 -0.23 1.03", "H 2.12 1.38 1.50", "H 2.58 0.19 2.76", "H -0.25 -2.03 2.13", "H 1.10 -1.69 3.24", "H 1.42 -2.20 1.56", "H 0.03 1.61 2.63", "H 0.42 0.33 3.80", "H -1.06 0.22 2.81"], "nearest_atoms_of_the_slab": ["Si 0.00 0.00 0.00", "O 0.93 -1.38 -0.51", "O -0.74 1.49 0.44", "O -1.52 -0.84 0.16", "O 1.04 0.97 -0.94", "O 2.88 -4.75 0.97", "O 3.16 -0.67 -1.93", "O 3.06 -3.03 -0.90", "Si 2.11 -1.85 -1.51", "Si -2.09 2.27 0.17", "O -3.26 1.10 0.48", "O 2.64 4.69 1.49", "O -1.81 3.78 0.81", "Si 4.01 -3.98 0.01", "Si -3.12 -0.46 -0.07", "O 5.65 -0.90 -1.11", "H 3.54 4.87 1.77", "Si 4.68 -0.21 -2.22", "O 5.27 -2.99 0.49"]}}, "orbital_levels_from_the_vacuum_eV": {"about": "A thin slab's edges differ from a thick crystal's, and may be those of either face. An empty level within 1.2 eV of the vacuum is left out.", "r²SCAN+rVV10": {"clean_slab_over_the_whole_zone": {"highest_filled": -8.0, "lowest_empty": -2.19}, "free_adsorbate": {"highest_filled": -5.11}, "with_the_adsorbate_on_the_mesh": {"highest_filled": -6.4, "shares_of_those_on_the_adsorbate": [0.01]}}, "HSE06": {"clean_slab_over_the_whole_zone": {"highest_filled": -8.93, "lowest_empty": -2.01}, "free_adsorbate": {"highest_filled": -5.85}, "with_the_adsorbate_on_the_mesh": {"highest_filled": -7.29, "shares_of_those_on_the_adsorbate": [0.01]}}}, "runs_below": "They are those on the slab with its adsorbate, and any that ran out of memory. The references' had like inputs, and are left out with their warnings. The first steps were stopped after six on purpose, which the DFT code can call a failure.", "run_times": ["relaxations with a learned potential, and not DFT (108 atoms): 27 s on one shared H100.", "search for poses with the learned potential PET-MAD-S 1.6.0 and D3 (108 atoms): 1,106 s on 16 vCPUs (AMD EPYC).", "r²SCAN+rVV10 first steps from several poses in the DFT code, 3 runs (108 atoms): 146 to 657 s each on 8 vCPUs (AMD EPYC, Intel Xeon).", "r²SCAN+rVV10 relaxation, 4 runs (108 atoms): 61 to 320 s each on 8 vCPUs (AMD EPYC, Intel Xeon).", "r²SCAN+rVV10 single point, 2 runs (108 atoms): 110 to 364 s each on 8 vCPUs (AMD EPYC, Intel Xeon).", "rev-vdW-DF2 and RPBE single points (108 atoms): 56 s on 8 vCPUs (AMD EPYC).", "HSE06 single point (108 atoms): 280 s on 8 vCPUs (AMD EPYC).", "run in the DFT code that needed more memory: 277 s on 8 vCPUs (AMD EPYC).", "ωB97M-V single point (108 atoms): 800 s on 16 vCPUs (Intel Xeon)."]}